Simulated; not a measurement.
{"formula": "LaYO3", "space_group": "Pnma", "property": "orbital make-up of the electronic states", "method": {"name": "r²SCAN, with Löwdin's projections of the states", "program": "our DFT code", "known_error": "In our tests on 61 crystals, our DFT code and VASP agreed within 0.05 eV on a centre and 1 point on a share nine times in ten, but another choice of orbitals often changes a share by 10 to 60% of itself, and typically moves a centre by 0.1 eV, or by 0.3 for an early metal's d and 0.7 for a metal's p."}, "notes": ["Our DFT code projects the states on free atoms' orbitals, made orthogonal by Löwdin's method, and our own script averages over energy, so counts and shares are approximate.", "A shell's centre is the mean energy of the middle 80% of its filled states, over all its element's atoms, and its marks are the means around their 10% and 90% points. Its count includes its share of the bonds, so a formally empty shell has one too.", "What a shell has below the lowest energy that is counted, as in the 2s bands of N, O and F, is left out, so its count can be short.", "Energies are from the valence-band top, and states are counted down to −12 eV. A shell may have gaps between its marks, so its centre is a mean and needn't be a level. Weight in a distant band can pull a mark far out, and the centre too.", "The shares of the highest filled and the lowest empty state are means over any states that are degenerate with them. Those within 0.3 eV can differ, since a flatter band nearby can outweigh that state.", "The rest of the states lies in shells that aren't named, such as most elements' outer s, or in no orbital, as between the atoms. Most metals' empty p shells aren't projected on, so their neighbours' counts and shares take in part of that weight.", "The d shells of La and Y are wide enough to take in part of the neighbours' states, so their weight in the filled states can be too high.", "The f shell of La is empty in the free atom, so its count is mixed in from other states, and its weight in the filled states depends much on the projection.", "r²SCAN puts the empty f levels of La too low, so their share of the lowest empty states can be too high.", "The remaining notes are on the crystal's structure and ground state.", "The gap in r²SCAN is typically 20 to 30% too narrow, by our tests."], "structure": {"cell": {"a": 6.089, "b": 8.526, "c": 5.885}, "sites": [["La", "4c", 0.0489, 0.25, 0.4844], ["Y", "4a", 0, 0, 0], ["O", "4c", 0.4405, 0.25, 0.6296], ["O", "8d", 0.1938, 0.569, 0.692]], "relaxed_in": "r²SCAN", "starting_structure": "a calculated one from the Materials Project"}, "values": {"filled_shells": {"La 5d": {"electrons_per_atom": 1.2, "centre_eV": -1.75, "lower_mark_eV": -2.5, "upper_mark_eV": -0.7}, "La 4f": {"electrons_per_atom": 0.2, "centre_eV": -0.98, "lower_mark_eV": -2.1, "upper_mark_eV": -0.3}, "Y 4d": {"electrons_per_atom": 1.2, "centre_eV": -1.84, "lower_mark_eV": -2.6, "upper_mark_eV": -0.8}, "O 2p": {"electrons_per_atom": 4.9, "centre_eV": -1.24, "lower_mark_eV": -2.4, "upper_mark_eV": -0.3}}, "shares_within_0.3_eV_of_the_valence_band_top_percent": {"O 2p": 92, "La 5d": 2, "La 4f": 1, "Y 4d": 1, "the rest": 4}, "shares_within_0.3_eV_of_the_conduction_band_bottom_percent": {"La 4f": 55, "Y 4d": 23, "La 5d": 16, "O 2p": 4, "the rest": 2}, "shares_of_the_highest_filled_state_percent": {"O 2p": 93, "La 5d": 1, "La 4f": 1, "Y 4d": 1, "the rest": 5}, "shares_of_the_lowest_empty_state_percent": {"La 4f": 52, "Y 4d": 36, "La 5d": 10, "O 2p": 2, "the rest": 1}}, "ground_state": {"method": "r²SCAN", "program": "our DFT code", "energy_above_hull_meV_per_atom": 16, "magnetic_order": "none"}, "run_times": {"this_property": ["Our DFT code, r²SCAN single point with density of states (20 atoms, 60 k-points, 630-point k-mesh for the density of states): 33 s on 16 vCPUs (Intel Xeon)."]}}